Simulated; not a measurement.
{"film": "amorphous Ga–Zn oxide (Ga:Zn = 2:1)", "defect": "one H in an oxygen vacancy", "method": "Plane-wave PAW DFT in VASP 6.6.1, with the potentials In_d, Ga_d_GW, Zn, O and H, at 450 eV, in a periodic amorphous cell of about 72 metal atoms, made self-consistent at the one k-point (¼, ¼, ¼). Each run begins with a rough one in PBEsol, which in a charged cell gives a BRMIX warning, as it starts from neutral atoms. Every run is a single point at a structure that r²SCAN relaxed in our DFT code, in a cell that a learned potential had quenched. A defect's structure is a minimum from a search about one site. It needn't be the lowest there, nor its charge the stable one. The cell has one defect for about 100 O, and a uniform background cancels any charge. Its O are matched to the perfect film's by the least movement, which also names any vacant site, and a distance from the defect is from the nearest of that site and its H. r²SCAN and LAK are meta-GGAs, and HSE06 is a screened hybrid. A quadrupole coupling, as NMR sees it, is C_Q = eQV_zz/h, where V_zz is the largest principal value in size of the electric field gradient at the nucleus, with the atoms at rest and no spin. η is that tensor's asymmetry, from 0 to 1, and near 1 the sign of C_Q means little. Q is 2.85783 for ²H, −25.58 for ¹⁷O, 772 for ¹¹⁵In, 107 for ⁷¹Ga and 122 for ⁶⁷Zn, in mb (Pyykkö, Mol. Phys. 116, 1328, 2018), the last good to 8%. The cores are frozen, so their polarisation is left out. The atoms described are any H, any hydroxyl's O, the nearest metal to any H on metal and, where electrons are trapped, the nearby metal or pair of metals whose spheres gain most s electrons in r²SCAN. Beside an H, those must also match the metals that hold the electrons in our DFT code. If that leaves no O or no metal, the most changed one is added, which is that within 4 Å whose 1s level the defect moves most, up or down. In, Ga and Zn count as bonded to O within 2.65, 2.35 and 2.5 Å, and to H within 2.45, 2.2 and 2.25, and H to O within 1.3.", "film's_making": "The film is modelled by 8 cubic, periodic and stoichiometric cells of 168 atoms, with no surface and no hydrogen of their own. A learned potential cooled each from a melt, at 10 K/ps from 1,900 to 700 K, at no pressure. r²SCAN relaxed the cells to zero pressure, though a cube keeps a shear stress of about 1 GPa, and aged them: it put a vacancy (neutral, and +2) or a proton at each O, or a hydride beside each metal atom, relaxed, undid that and relaxed again, and kept any form that was over 0.04 eV lower with no O–O or metal–metal bond. A wider search can still find lower ones. A sputtered or ALD film isn't made so, and its structure may differ.", "known_errors": "Against PySCF's r²SCAN with all electrons in 11 small molecules, the gradients at In, Ga and Zn were on average 10 to 12% too small with the usual potentials, and 2 to 4% with semicore ones, which free the next s and p shells. With either they were about 4% too small at O, and 3% too large at H. In four cells of amorphous InGaZnO₄, semicore potentials raised In's by 10%, Ga's by 9% and Zn's by 4%. No value here is corrected for that. In five defects' cells with the usual potentials, a cutoff of 600 eV or four k-points moved an element's in r²SCAN by under 1% on average. No larger cell was tried, and no second code has repeated a film.", "lab_check": "Against seven measured couplings of Zn, Ga and O in crystalline oxides and hydroxides, r²SCAN's median miss was 20%, which misses our bar of 15%, LAK's 20% and HSE06's 18%. r²SCAN's were 20 to 26% too small at three Ga, 43% at the one Zn, and up to 17% too large at three O. With semicore potentials, which we tried afterwards, its median miss was 18%. We found none at In or H, or in a film.", "series": "Quadrupole couplings: single H atoms in oxygen vacancies in amorphous Ga–Zn oxide (Ga:Zn = 2:1)", "cell": {"name": "cell 7, site 136", "atoms_with_no_defect": "Ga48 Zn24 O96", "side_Å": 12.9, "film's_density_g/cm³": 5.08}, "charge": "+1", "hydrogen_is": "H on metal", "metals_about_the_vacant_site_in_the_perfect_film": "Ga2Zn", "atoms_within_4_Å_of_the_defect_or_described_below,_by_their_numbers_in_this_cell,_xyz_in_Å": "the vacant site: -0.35 -0.14 0.26; H 167: 0.00 0.00 0.00; Ga 24: 0.86 -0.93 0.95; Ga 33: 0.48 0.37 -1.90; O 109: -2.55 0.23 0.40; Zn 66: -1.56 1.39 1.59; O 160: 1.62 1.63 -1.25; O 142: 0.76 -2.52 -0.04; O 124: -0.49 2.58 0.43; O 76: 2.48 0.05 1.23; O 153: -1.31 0.73 -2.38; O 73: 0.35 -1.50 2.64; O 165: 1.19 -1.18 -2.47; Ga 47: -2.74 1.05 -1.23; Ga 20: -3.12 -1.48 0.76; O 131: 0.05 1.67 2.79; Ga 32: 2.68 1.65 0.20; O 129: -2.17 -2.64 1.84; Ga 0: -1.37 -1.56 3.36; O 80: -3.06 -2.14 -0.94; Ga 15: 0.87 -2.89 -1.93; Ga 12: 0.63 3.11 1.75; O 146: -2.75 -0.37 3.16; Zn 56: -0.97 3.60 -1.11", "nuclei": [{"nucleus": "²H of atom 167", "is": "an H on metal", "neighbours_(and_how_many_O_each_metal_has)": "Ga at 1.59 Å (3 O), Ga at 1.99 Å (4 O); nearest O at 2.59 and 2.62 Å", "C_Q_MHz": {"r²SCAN": 0.073, "LAK": 0.076, "HSE06": 0.075}, "η": {"r²SCAN": 0.26, "LAK": 0.27, "HSE06": 0.28}}, {"nucleus": "¹⁷O of atom 109", "is": "the most changed O within 4 Å", "neighbours_(and_how_many_O_each_metal_has)": "Ga at 1.83 Å (4 O), Ga at 1.84 Å (4 O), Zn at 1.94 Å (4 O)", "from_the_defect_Å": 2.24, "in_the_perfect_film": "Ga at 1.82 Å (4 O), Ga at 1.83 Å (4 O), Zn at 2.01 Å (5 O)", "moved_from_there_Å": 0.43, "in_the_perfect_film_in_r²SCAN": {"C_Q_MHz": 5.08, "η": 0.86}, "C_Q_MHz": {"r²SCAN": 5.81, "LAK": 5.37, "HSE06": 5.99}, "η": {"r²SCAN": 0.46, "LAK": 0.48, "HSE06": 0.47}}, {"nucleus": "⁷¹Ga of atom 24", "is": "the nearest metal to an H on metal", "neighbours": "O at 1.85, 1.88 and 1.92 Å; H at 1.59 Å; nearest metal Ga at 3.16 Å", "from_the_defect_Å": 1.59, "in_the_perfect_film": "O at 1.80, 1.84, 1.89 and 1.90 Å; nearest metal Ga at 2.97 Å", "moved_from_there_Å": 0.2, "in_the_perfect_film_in_r²SCAN": {"C_Q_MHz": -13.1, "η": 0.74}, "C_Q_MHz": {"r²SCAN": 18.6, "LAK": 18.6, "HSE06": 19.3}, "η": {"r²SCAN": 0.86, "LAK": 0.88, "HSE06": 0.88}}], "other_atoms_within_4_Å": {"columns": "the atom (and its neighbours), its distance from the defect in Å, C_Q in MHz in the perfect film in r²SCAN, the same here in r²SCAN, LAK and HSE06, and η here in r²SCAN", "rows": ["Ga 33 (4 O and 1 H, was 4 O) 1.99 11.1 28.0 28.3 29.0 0.54", "Zn 66 (4 O, was 5 O) 2.37 17.0 19.4 19.8 19.6 0.59", "O 160 (Ga2Zn) 2.62 5.69 5.63 5.25 5.82 0.62", "O 142 (Ga3) 2.64 5.50 4.91 4.49 5.16 0.44", "O 124 (GaZn2) 2.66 4.25 4.29 4.03 4.42 0.64", "O 76 (Ga3) 2.77 6.31 6.02 5.63 6.22 0.11", "O 153 (Ga3) 2.82 5.92 5.71 5.35 5.88 0.03", "O 73 (Ga2Zn) 2.83 5.29 5.89 5.58 6.04 0.36", "O 165 (Ga2Zn) 2.98 5.39 4.96 4.45 5.18 0.59", "Ga 47 (4 O) 3.06 13.5 9.8 9.7 10.1 0.66", "Ga 20 (4 O) 3.12 18.8 -11.8 -11.8 -12.1 0.95", "O 131 (Ga2Zn) 3.14 5.05 4.85 4.54 4.99 0.27", "Ga 32 (4 O) 3.15 15.2 15.9 15.9 16.6 0.67", "O 129 (Ga3) 3.48 5.70 5.62 5.21 5.83 0.40", "Ga 0 (4 O) 3.56 25.5 25.7 26.3 26.7 0.76", "O 80 (Ga2Zn) 3.58 5.39 5.66 5.21 5.87 0.07", "Ga 15 (4 O) 3.59 -10.4 10.7 10.8 11.1 0.89", "Ga 12 (4 O) 3.62 -17.4 -17.7 -17.8 -18.6 0.41", "O 146 (Ga2) 3.78 -5.81 -5.65 -5.39 -5.86 0.56", "Zn 56 (4 O) 3.89 24.8 26.0 26.4 26.3 0.25"]}, "run_times": ["r²SCAN ground state, with core levels and field gradients, in VASP, 2 runs (168 atoms): 481 to 568 s each on 16 vCPUs (AMD EPYC, Intel Xeon).", "LAK ground state, with core levels and field gradients, in VASP (168 atoms): 752 s on 16 vCPUs (AMD EPYC).", "HSE06 ground state, with core levels and field gradients, in VASP (168 atoms): 4,138 s on 16 vCPUs (AMD EPYC)."]}